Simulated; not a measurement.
{"formula": "Sr2LaMn3O9", "space_group": "C2/c", "property": "band gap", "method": {"name": "HSE06, without phonons or spin–orbit coupling", "program": "dft", "known_error": "In our tests on 44 magnetic insulators of 3d metals, HSE06 missed the measured gap, mostly an edge of absorption, by 0.7 eV on average, and was usually too wide."}, "notes": ["Whether the gap is direct is judged in the zone of the magnetic cell, which is twice as large as the crystal's primitive cell and folds its bands.", "HSE06 can hold up moments and open a false gap in a compound that is really a metal, as many with one d electron or a mixed valence are.", "The remaining notes are on the crystal's structure and ground state.", "r²SCAN+U can choose the wrong magnetic order, or give one to a crystal that really has none."], "caution": "The crystal's structure or ground state is in some doubt; see the notes after the results.", "values": {"band_gap_eV": 0.56, "gap_type": "indirect", "least_direct_gap_eV": 0.96, "sizes_of_the_largest_moments_within_atomic_spheres_μB": {"Mn": 3.06}}, "structure": {"cell": {"a": 9.327, "b": 5.497, "c": 13.296, "beta": 88.86}, "sites": [["Sr", "8f", 0.1666, 0.5039, 0.417], ["La", "4e", 0, 1.008, 0.25], ["Mn", "4a", 0, 0, 0], ["Mn", "8f", 0.1669, 0.5044, 0.1652], ["O", "4e", 0, 0.4683, 0.25], ["O", "8f", 0.0703, 0.2387, 0.5934], ["O", "8f", 0.0937, 0.2573, 0.0816], ["O", "8f", 0.1652, 0.0387, 0.4151], ["O", "8f", 0.2369, 0.2325, 0.7554]], "relaxed_in": "r²SCAN+U (U = 1.7 eV on Mn)", "starting_structure": "a guess, made by putting other elements into another crystal's structure, and relaxing or resizing it with learned potentials"}, "ground_state": {"method": "r²SCAN+U", "program": "dft", "energy_above_hull_meV_per_atom": 3, "band_gap_eV": 0.0, "magnetic_order": "antiferromagnetic"}, "notes_on_the_results": {"notes": ["The structure was relaxed as a metal's, since r²SCAN+U leaves it no gap.", "The remaining notes are on the crystal's structure and ground state.", "Against the structure on which the magnetic orders were first compared, the lowest one's relaxation strains the crystal by up to 1.3% and shifts atoms by up to 0.15 Å.", "The crystal comes out as a metal with its U, which suits insulators: a U favours moments, and an order of charges or orbitals that would open a gap can be missed."]}, "run_times": {"this_property": ["HSE06 single point with band energies, 5 runs (60 atoms, 12 k-points, spin-polarised): from 2.8 min (bands at 11 k-points) to 3.4 min (bands at 15 k-points) on 32 vCPUs (AMD EPYC), summing to 16 min.", "PBEsol+U single point, 2 runs (60 atoms, 4 k-points, spin-polarised): 21 to 23 s each on 4 vCPUs (AMD EPYC).", "PBEsol+U search for the lowest filling of the orbitals (60 atoms, 4 k-points, spin-polarised, light settings): 66 s on 4 vCPUs (AMD EPYC).", "Together these used 8.4 vCPU-hours."]}}